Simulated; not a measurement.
{"formula": "SrMnGe2", "space_group": "P2_1/m", "property": "altermagnetism and spin splitting", "method": {"name": "r²SCAN", "program": "dft", "known_error": "Its classing of a given order agreed with a second analysis for all 137 antiferromagnets in our tests, so it is as sure as the calculated order and structure."}, "notes": ["These values belong to the calculated collinear order, which may well not be the real one, and another order would have others.", "The remaining notes are on the crystal's structure and ground state.", "r²SCAN can give a metal moments that are too large, or that the real one lacks, and can choose the wrong order."], "caution": "The crystal's structure or ground state is in some doubt; see the notes after the results.", "structure": {"cell": {"a": 4.72, "b": 4.258, "c": 9.118, "beta": 102.98}, "sites": [["Sr", "2e", 0.0903, 0.25, 0.2031], ["Mn", "2e", 0.3477, 0.25, 0.6324], ["Ge", "2e", 0.4614, 0.25, 0.9193], ["Ge", "2e", 0.7897, 0.25, 0.5127]], "relaxed_in": "r²SCAN", "starting_structure": "a calculated one from the Alexandria database"}, "values": {"is_altermagnet": false, "largest_spin_moment_within_a_sphere_μB": 3.7}, "ground_state": {"method": "r²SCAN", "program": "dft", "energy_above_hull_meV_per_atom": 84, "magnetic_order": "antiferromagnetic"}, "notes_on_the_results": {"notes": ["In the calculated order, spins are parallel out to 3.74 Å, and opposed in all of the Mn–Mn pairs at 4.19 Å and in none at 4.26 Å. The real crystal's pattern can be another.", "It isn't an altermagnet, since a translation takes one spin's atoms to the other's, which makes the two spins' bands the same at every k-point. None of the orders that were searched is one.", "The remaining notes are on the crystal's structure and ground state.", "The crystal's relaxation began in space group Cmcm with 8 atoms in the primitive cell, and didn't keep that symmetry.", "Against the structure on which the magnetic orders were first compared, the lowest one's relaxation strains the crystal by up to 3.1% and shifts atoms by up to 0.16 Å."]}}